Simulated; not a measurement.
{"formula": "KThSb2Se6", "space_group": "P2_1/c", "property": "relaxed structure and formation energy", "method": {"name": "r²SCAN+rVV10", "program": "our DFT code"}, "notes": ["A learned potential took the relaxation's first steps, and DFT finished it. No distortion of lower symmetry was looked for, except any that an order of spins or orbitals brings, so the crystal may be unstable against one.", "The values with spin–orbit coupling rest on a further run, with no atom moved. All the others leave it out. In our tests on ThN and ThTe, the coupling raised the formation energy by 0.01 eV per atom in our DFT code, but by 0.06 and 0.03 in VASP.", "The hull is built from a list of measured and predicted phases of these elements, in the same method. Most of those were relaxed by a learned potential and then loosely by DFT, which in a few left the potential's cell as it was.", "In our tests the cohesive energies of Th to Cm missed by up to 1 eV per atom.", "A label such as Sb1 counts that element's sites, in the structure's order.", "The formation energy is relative to bcc K, fcc Th, rhombohedral Sb and trigonal Se.", "Our list of phases has no other structure of this formula, so none was compared.", "Thorium has no stable isotope, so this crystal is radioactive.", "Without spin–orbit coupling, a narrow gap in r²SCAN+rVV10 of a compound of Sb, Te, Hg or Tl can be too wide as well as too narrow."], "structure": {"cell": {"a": 4.276, "b": 15.122, "c": 17.005, "beta": 92.5}, "sites": [["K", "4e", 0.2363, 0.2135, 0.327], ["Th", "4e", 0.1993, 0.129, 0.5914], ["Sb", "4e", 0.2252, 0.6259, 0.4744], ["Sb", "4e", 0.2504, 0.5247, 0.7026], ["Se", "4e", 0.1636, 0.5319, 0.1988], ["Se", "4e", 0.18, 0.0831, 0.9079], ["Se", "4e", 0.2287, 0.1708, 0.1274], ["Se", "4e", 0.2877, 0.6725, 0.7873], ["Se", "4e", 0.2881, 0.7067, 0.0171], ["Se", "4e", 0.32, 0.014, 0.4409]], "relaxed_in": "r²SCAN+rVV10", "before_relaxation": {"source": "a calculated one from the Materials Project", "space_group": "P2_1/c", "cell": {"a": 4.3, "b": 15.317, "c": 17.294, "beta": 92.6}, "sites": [["K", "4e", 0.2355, 0.2133, 0.3271], ["Th", "4e", 0.2002, 0.129, 0.591], ["Sb", "4e", 0.2307, 0.6263, 0.4742], ["Sb", "4e", 0.2536, 0.5257, 0.7035], ["Se", "4e", 0.1639, 0.5294, 0.1974], ["Se", "4e", 0.1801, 0.0813, 0.9083], ["Se", "4e", 0.2308, 0.1708, 0.1267], ["Se", "4e", 0.2884, 0.6725, 0.7895], ["Se", "4e", 0.2908, 0.7054, 0.0151], ["Se", "4e", 0.3197, 0.0133, 0.441]]}}, "values": {"formation_energy_eV_per_atom": -1.056, "energy_above_hull_meV_per_atom": 0, "cohesive_energy_eV_per_atom": 3.96, "band_gap_eV": 0.83, "gap_is_direct": false, "least_direct_gap_eV": 1.11, "density_g_per_cm3": 5.98, "volume_Å3_per_atom": 27.46, "magnetic_order": "none", "formation_energy_with_spin_orbit_eV_per_atom": -1.051, "band_gap_with_spin_orbit_eV": 0.8, "least_direct_gap_with_spin_orbit_eV": 1.09, "dimensions_of_bonding": 3, "is_polar": false, "nearest_neighbours_Å": {"Se–Se": 2.51, "Sb–Se": 2.63, "Th–Se": 2.97, "K–Se": 3.25}, "neighbours": {"K": "9 Se at 3.25 to 3.80 Å", "Th": "9 Se at 2.97 to 3.16 Å", "Sb1": "6 Se at 2.63 to 3.36 Å [SbSe₆ octahedron, uneven bonds, angles 78 to 98°]", "Sb2": "6 Se (3 at 2.63 to 2.72 and 3 at 3.08 to 3.26 Å)", "Se1": "2 Sb at 2.63 and 3.08 Å, 1 Th at 3.05 Å, 1 Se at 3.09 Å and 2 K at 3.25 and 3.80 Å", "Se2": "5 Sb (2 at 2.72 to 2.78 and 3 at 3.23 to 3.36 Å, the nearest two 99° apart) and 1 K at 3.38 Å", "Se3": "3 Sb (1 at 2.63, 1 at 3.04 and 1 at 3.22 Å), 1 Th at 3.09 Å and 1 K at 3.45 Å", "Se4 and Se5": "1 Sb at 2.64 to 2.66 Å, 2 Th at 2.97 to 3.15 Å and 2 K at 3.27 to 3.55 Å", "Se6": "2 Se at 2.51 and 3.09 Å, 3 Th (1 at 3.05, 1 at 3.13 and 1 at 3.16 Å) and 1 K at 3.60 Å"}, "lowest_mixture_of_other_formulas": [{"formula": "K2Sb4Se7", "space_group": "C2/c", "share_of_atoms": 0.65, "formation_energy_eV_per_atom": -0.616, "structure_is_by_analogy": true}, {"formula": "Th2Se5", "space_group": "Pbcn", "share_of_atoms": 0.35, "formation_energy_eV_per_atom": -1.8, "structure_is_from": "the Materials Project"}], "energy_above_that_mixture_meV_per_atom": -26}, "notes_on_the_results": {"notes": ["Its formula gives only the ratio of its atoms. Judged by their distances, some form Se2 groups.", "Through its 9 Se, Th shares faces with 2 Th, edges with 2 Th and 4 Sb, and a corner with 1 Sb. Through its 6 Se, Sb1 shares edges with 2 Th and 7 Sb, and corners with 2 Sb (Sb–Se–Sb 169 to 170°). Through its 6 Se, Sb2 shares edges with 2 Th and 5 Sb, and corners with 1 Th and 2 Sb (Sb–Se–Sb 169 to 170°). That count leaves out K.", "The relaxed crystal is itself among the listed phases, one from the Materials Project, and the Materials Project or the COD lists a sample in its space group.", "No moments survive from a start with parallel spins.", "The band gap is indirect, from a point near k = (0.46, 0.04, −0.17) to the zone-boundary point k = (0, 0.5, 0.5). The least direct gap lies at a point near k = (0.45, 0.02, −0.26). Here k is in the reciprocal axes of the conventional cell."], "on_the_method": {"known_error": "On compounds with a large volume per atom in our tests, it missed measured formation enthalpies by 0.06 eV per atom and volumes by 1.7% on average. Its competing phases and elements may have used any of our builds. Put on one zero, their energies agreed within 0.13 meV per atom in nine of ten, but about one magnetic run in fifty ended in another state."}}, "run_times": {"relaxation_and_ground_state": ["The learned potential PET-MAD, first guess at the structure, which DFT may not use (40 atoms): 13 s on 4 vCPUs (AMD EPYC).", "Our DFT code, r²SCAN+rVV10 single point, 4 runs (40 atoms): from 17 s (8 k-points, spin-polarised) to 60 s (48 k-points) on 16 vCPUs, summing to 2.0 min.", "Our DFT code, r²SCAN+rVV10 relaxation (40 atoms, 16 k-points, 8 steps): 44 s on 16 vCPUs (Intel Xeon).", "Our DFT code, r²SCAN+rVV10 single point with band energies, 3 runs (40 atoms, 24 k-points): from 36 s (bands at 41 k-points) to 76 s (bands at 61 k-points) on 16 vCPUs, summing to 3.1 min.", "Our DFT code, r²SCAN+rVV10+SOC single point with band energies (40 atoms, 12 k-points, bands at 14 k-points): 77 s on 16 vCPUs (AMD EPYC).", "Together these used 1.9 vCPU-hours."]}}